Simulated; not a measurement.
{"film": "amorphous SiO₂", "gas": "Ne", "method": "Plane-wave PAW DFT in VASP 6.6.1, at Γ, in fixed periodic cells with one neutral molecule or atom of the gas. The learned potential PET-MAD-S 1.6, with D3, proposed the sites and paths, and chose the optimiser's steps. Any structure here was then relaxed on r²SCAN+rVV10's own forces, with a cutoff of 400 eV and VASP's standard PAW datasets for most non-metals. Those settings also gave the vibrations, and leave multiple bonds such as N₂'s about 1% too long. Energies are single points at those structures, with more accurate datasets and a cutoff of 600 eV, in r²SCAN+rVV10, rev-vdW-DF2, PBE0-D3(BJ) and r²SCAN. The last lacks long-range dispersion, and any of them may prefer another site or path than the first's. Spin is assumed to be absent. Energies have no zero-point or thermal term, unless they say so.", "cells": "The film is modelled by 6 periodic cells, with no surface, which were chosen from 12 for a low energy, a wide gap and few dangling bonds. First the learned potential PET-MAD-S 1.6 quenched them from the melt at a median of about 80 K/ps, with springs to keep hot anions from pairing. r²SCAN, in an earlier build of our DFT code, then aged each by keeping whichever of over 100 local disturbances lowered it, and r²SCAN+rVV10 relaxed it to zero stress. This case tried 5 of them, with their atoms relaxed again in VASP.", "check_against_measurements": "This case is in the set that passed. r²SCAN+rVV10's medians, with zero-point energy, were compared with measurements by marks that were set beforehand. Plain, melt-quenched amorphous SiO₂ passes, against silica glass. For He, Ne, H₂, O₂, Ar and N₂ the barriers to diffusion are off by 0.11 eV (14%) on average, and the permeabilities, at 200 to 1,000 °C, by a factor of 5. With Kr too, the permeabilities' activation energies are off by 0.16 eV (19%). Ar's barriers are too high, and O₂'s and N₂'s too low. SiO₂ of ordinary density that was built by bond switching is too open: its permeabilities are about 30 times too high, and their activation energies just miss their mark of 25%. A looser set of four barriers to diffusion, whose real films may differ from these cells, is off by 44%, and misses its mark of 35%. He's in amorphous ZrSiO₄ is within 1%, and water's is too low by under 10% in SiO₂ and by about a quarter in porous SiCOH, but H₂'s in hydrogenated carbon is six times too high. Against membranes that probably have pores or defects, with no mark, the activation energies of He and H₂ in SiC:H are six to eight times too high, and in the most methylated SiCOH, He's is about 20% too high and CO₂'s a third of the measured one. So a deposited film may pass a gas far more easily than these cells do.", "known_errors": "These are of the barrier to permeation in r²SCAN+rVV10, with percentages of the values' mean size. A case's cells scatter by 0.42 eV (37%) on average, as a standard deviation, so a median of five is itself rough. In cells of 22 films, nearly all of light elements, eight k-points or single points in a second code (our DFT code) each moved it by under 0.01 eV (under 1%) on average. Relaxing at the final settings moved it by 0.02 eV (1%), mostly through one cell that fell by a fifth. In the learned potential, eight copies of the cell with one molecule lowered it by 0.04 eV (3%) on average, and by up to 0.12 eV, in the 20 that converged. A harder search from another seed gave the same value, to 0.03 eV, in 24 of 28 cells, a lower one in two, a higher one in one, and no path in one. ", "film_alone": {"atoms_in_a_cell": {"O": 72, "Si": 36}, "density_g_per_cm3": 2.27, "median_gap_at_Γ_eV": {"r²SCAN+rVV10": 6.23, "rev-vdW-DF2": 5.43, "PBE0-D3(BJ)": 8.24, "r²SCAN": 6.36}}, "definitions": "A cell's path is the lowest that was found on which the gas can go on without end, in any one direction, through the periodic film. A window is a narrow place between two voids, and a top is a maximum of the energy along a path. The barrier to permeation is the highest top's energy minus the free gas's, and is negative where the whole path lies below that. The barrier to diffusion is that top's energy minus the cell's lowest site's, for a gas that has come to equilibrium among the sites. The gas has to stay whole, with no new covalent bond, though it may bind to a metal's ion, and H₂O, NH₃, HF and H₂ to any cation. Nothing here includes pinholes, cracks, grain boundaries, pores wider than a cell or transport after a reaction, any of which can carry far more in a real film. The potential searched the windows, dropping any hop in which the gas reacts, and it alone shows that a path joins up. DFT converged those of its tops that could be the highest, and their rivals, and then relaxed to both sides of the highest. A ring is a loop of the film's bonds at that top. The gas is followed in straight lines from the top to the minima on both sides, and may cross the smallest ring well before or after the top, which counts only if that ring is still whole. A larger ring is also named if one was found around the gas at the top. A top's lowest vibration is taken for the one along the path, and is left out. The gas's vibrations are harmonic, with the film held. One whose force constant is negative or under 0.05 eV/Å² is listed as soft, and is raised to that wherever it's used. The film's strain energy is that of its atoms as they stand, with the gas taken away, minus the relaxed film's. Two of the film's atoms count as bonded up to 0.33 Å beyond their covalent radii's sum, but not a metal to a metal, Si or Ge, nor two cations that only share an edge. A bond is listed as broken or made only if their distance also changes by more than 0.5 Å.", "cells_with_a_value": 5, "median_barrier_to_permeation_eV": {"r²SCAN+rVV10": 0.24, "rev-vdW-DF2": 0.41, "PBE0-D3(BJ)": 0.39, "r²SCAN": 0.36}, "methods_with_dispersion_agree_on_that": {"on_the_sign": true, "spread_eV": 0.17, "as_a_percent_of_r²SCAN+rVV10's": 71}, "median_barrier_to_diffusion_eV": {"r²SCAN+rVV10": 0.4, "rev-vdW-DF2": 0.51, "PBE0-D3(BJ)": 0.47, "r²SCAN": 0.43}, "r²SCAN+rVV10's_medians_with_the_gas's_zero-point_energy_eV": {"permeation": 0.27, "diffusion": 0.42}, "rough_permeability": {"about": "By transition-state theory at each cell's highest top alone: (kT/h) × (q_top/q_gas) × exp(−E/kT) × L²/(3V) ÷ RT. E is the barrier to permeation with no zero-point energy, L the path's repeat and V the cell's volume. q_top is the partition function of the gas's vibrations there, less the lowest, and q_gas the free ideal gas's in a unit volume, both from the bottoms of their wells. Every method takes r²SCAN+rVV10's vibrations. For a dilute gas, the flux through a film is this times the difference in pressure, divided by the thickness. It leaves out other paths and tops, tunnelling, the film's own motion and any change in the film on heating. It's therefore uncertain by a power of ten at best, and by many where the barrier is high, the film is cold or the cells differ.", "median_log10_of_mol_per_m_s_Pa": {"25 °C": {"r²SCAN+rVV10": -18.3, "rev-vdW-DF2": -21.0, "PBE0-D3(BJ)": -20.6, "r²SCAN": -20.2}, "200 °C": {"r²SCAN+rVV10": -16.7, "rev-vdW-DF2": -18.3, "PBE0-D3(BJ)": -18.1, "r²SCAN": -17.8}, "400 °C": {"r²SCAN+rVV10": -15.8, "rev-vdW-DF2": -16.9, "PBE0-D3(BJ)": -16.7, "r²SCAN": -16.6}, "900 °C": {"r²SCAN+rVV10": -14.9, "rev-vdW-DF2": -15.5, "PBE0-D3(BJ)": -15.4, "r²SCAN": -15.3}}, "r²SCAN+rVV10's_in_each_cell": {"25 °C": [-18.1, -19.0, -18.3, -12.4, -18.5], "200 °C": [-16.5, -17.0, -16.7, -12.7, -16.8], "400 °C": [-15.6, -16.0, -15.8, -12.8, -15.8], "900 °C": [-14.7, -15.0, -14.9, -12.8, -14.9]}}, "by_cell": {"cell 1": {"search": "The potential tried 73 windows and relaxed 22 hops among 19 sites, in 11,213 force calls. The path repeats after 11.4 Å. DFT was run at 1 of its 4 tops, and at 3 of rival paths.", "highest_top": {"energy_above_the_free_gas_eV": {"r²SCAN+rVV10": 0.24, "rev-vdW-DF2": 0.4, "PBE0-D3(BJ)": 0.39, "r²SCAN": 0.36}, "r²SCAN+rVV10": {"it_is": "a converged saddle", "zero-point_energy_above_the_free_gas's_eV": 0.02, "gas's_wavenumbers_per_cm": [120, 240], "nearest_contacts_Å": "Ne···O 2.49, Ne···O 2.53, Ne···O 2.67, Ne···O 2.87, Ne···O 2.88, Ne···Si 2.92", "gas's_Bader_charge": -0.03, "from_its_centre_to_the_untouched_film's_nearest_atom_Å": 2.05, "film's_largest_move_Å": "O 0.48", "film's_strain_energy_eV": 0.18, "film's_bonds_changed": "none", "film's_atoms_within_4_Å_of_that_centre": "O 0.16 1.97 -1.51; O 0.04 -1.60 1.95; O -0.85 -0.36 -2.50; O -0.04 -2.84 -0.42; O 1.16 0.84 2.51; Si -0.74 -2.64 1.01; Si 1.28 -0.75 2.52; Si -0.71 1.24 -2.65; O 0.65 2.87 0.90; O -2.24 -2.06 0.83; O 2.55 -1.07 1.57; Si 0.30 2.18 2.30; O -1.28 1.70 2.43; Si 0.12 3.28 -0.57; O 2.24 -2.39 -1.49; Si 0.84 -3.18 -1.71; O -2.17 1.87 -2.57"}}, "barrier_to_diffusion_eV": {"r²SCAN+rVV10": 0.4, "rev-vdW-DF2": 0.5, "PBE0-D3(BJ)": 0.48, "r²SCAN": 0.43}, "the_step_across_that_top_in_r²SCAN+rVV10": {"gas's_move_Å": 5.1, "film's_largest_move_Å": 0.1, "smallest_ring_found_that_the_gas_passes_through": "Si₇O₇", "top_above_the_minima_on_its_two_sides,_at_the_relaxations'_settings_eV": [0.33, 0.4]}}, "cell 2": {"search": "The potential tried 71 windows and relaxed 9 hops among 18 sites, in 5,632 force calls. The path repeats after 11.6 Å. DFT was run at 1 of its 4 tops, and at 0 of rival paths.", "highest_top": {"energy_above_the_free_gas_eV": {"r²SCAN+rVV10": 0.29, "rev-vdW-DF2": 0.46, "PBE0-D3(BJ)": 0.42, "r²SCAN": 0.4}, "r²SCAN+rVV10": {"it_is": "a converged saddle", "zero-point_energy_above_the_free_gas's_eV": 0.03, "gas's_wavenumbers_per_cm": [130, 280], "nearest_contacts_Å": "Ne···O 2.41, Ne···O 2.44, Ne···O 2.58, Ne···O 2.65, Ne···Si 2.67, Ne···O 2.88", "gas's_Bader_charge": -0.03, "from_its_centre_to_the_untouched_film's_nearest_atom_Å": 2.22, "film's_largest_move_Å": "O 0.20", "film's_strain_energy_eV": 0.1, "film's_bonds_changed": "none", "film's_atoms_within_4_Å_of_that_centre": "O 2.34 -0.58 0.04; O -2.38 0.50 -0.21; O 0.58 -2.51 0.10; O -0.75 2.40 0.84; Si -1.75 1.98 -0.35; O -0.89 2.12 -1.72; Si 2.15 -2.19 -0.14; O 2.41 1.97 -0.83; Si 3.16 0.79 0.01; Si -0.25 2.72 2.33; O 1.28 2.25 2.54; Si -0.51 -3.66 -0.19; O -1.83 -3.09 -0.94; Si -3.72 -0.29 -0.68; O -1.55 0.48 -3.62; Si -0.95 1.95 -3.32; O -1.22 1.88 3.30"}}, "barrier_to_diffusion_eV": {"r²SCAN+rVV10": 0.44, "rev-vdW-DF2": 0.53, "PBE0-D3(BJ)": 0.47, "r²SCAN": 0.44}, "the_step_across_that_top_in_r²SCAN+rVV10": {"gas's_move_Å": 4.8, "film's_largest_move_Å": 0.1, "smallest_ring_found_that_the_gas_passes_through": "Si₉O₉", "top_above_the_minima_on_its_two_sides,_at_the_relaxations'_settings_eV": [0.42, 0.41]}}, "cell 3": {"search": "The potential tried 72 windows and relaxed 14 hops among 20 sites, in 6,664 force calls. The path repeats after 12.0 Å. DFT was run at 2 of its 6 tops, and at 2 of rival paths.", "highest_top": {"energy_above_the_free_gas_eV": {"r²SCAN+rVV10": 0.24, "rev-vdW-DF2": 0.42, "PBE0-D3(BJ)": 0.41, "r²SCAN": 0.35}, "r²SCAN+rVV10": {"it_is": "a converged saddle", "zero-point_energy_above_the_free_gas's_eV": 0.03, "gas's_wavenumbers_per_cm": [220, 240], "nearest_contacts_Å": "Ne···O 2.51, Ne···O 2.54, Ne···O 2.56, Ne···O 2.60, Ne···O 2.67, Ne···O 2.79", "gas's_Bader_charge": -0.03, "from_its_centre_to_the_untouched_film's_nearest_atom_Å": 2.3, "film's_largest_move_Å": "O 0.24", "film's_strain_energy_eV": 0.05, "film's_bonds_changed": "none", "film's_atoms_within_4_Å_of_that_centre": "O -1.96 1.49 0.50; O 0.29 -2.01 1.52; O 1.97 -1.58 -0.39; O 1.74 0.66 -1.81; O -0.63 1.86 -1.81; O -2.17 -1.01 1.44; Si -2.09 0.57 1.83; Si 0.97 2.07 -1.71; Si -1.27 -2.35 1.31; O 1.29 2.72 -0.24; Si 2.72 -0.53 -1.33; O -0.84 0.70 2.88; Si 1.78 -2.36 0.98; Si -1.93 2.29 -0.91; O -1.51 -3.04 -0.13; O 1.36 -0.64 3.70"}}, "barrier_to_diffusion_eV": {"r²SCAN+rVV10": 0.4, "rev-vdW-DF2": 0.53, "PBE0-D3(BJ)": 0.51, "r²SCAN": 0.42}, "the_step_across_that_top_in_r²SCAN+rVV10": {"gas's_move_Å": 4.3, "film's_largest_move_Å": 0.1, "smallest_ring_found_that_the_gas_passes_through": "Si₆O₆", "top_above_the_minima_on_its_two_sides,_at_the_relaxations'_settings_eV": [0.36, 0.33]}}, "cell 4": {"search": "The potential tried 70 windows and relaxed 17 hops among 23 sites, in 3,997 force calls. The path repeats after 12.0 Å. DFT was run at 6 of its 6 tops, and at 0 of rival paths.", "highest_top": {"energy_above_the_free_gas_eV": {"r²SCAN+rVV10": -0.05, "rev-vdW-DF2": 0.03, "PBE0-D3(BJ)": 0.02, "r²SCAN": 0.03}, "r²SCAN+rVV10": {"it_is": "a converged saddle", "zero-point_energy_above_the_free_gas's_eV": 0.01, "gas's_wavenumbers_per_cm": [50, 160], "nearest_contacts_Å": "Ne···O 2.69, Ne···O 2.70, Ne···O 2.86, Ne···O 2.93, Ne···Si 3.25, Ne···Si 3.25", "gas's_Bader_charge": -0.02, "from_its_centre_to_the_untouched_film's_nearest_atom_Å": 2.62, "film's_largest_move_Å": "O 0.08", "film's_strain_energy_eV": 0.01, "film's_bonds_changed": "none", "film's_atoms_within_4_Å_of_that_centre": "O 1.82 -1.09 -1.64; O -2.36 -0.01 1.31; O -1.42 2.36 0.76; O 2.83 0.71 0.26; Si 3.09 -0.33 -0.97; Si -2.77 1.47 0.87; O -2.41 -2.45 0.56; Si -2.54 -1.52 1.85; O -2.42 -1.85 -2.08; O -1.38 -1.96 2.86; O -0.11 -1.82 -3.32; Si 1.47 -1.70 -3.13; Si -0.90 3.78 0.17; O -3.55 1.57 -0.55; O 0.70 3.87 -0.05"}}, "barrier_to_diffusion_eV": {"r²SCAN+rVV10": 0.09, "rev-vdW-DF2": 0.11, "PBE0-D3(BJ)": 0.08, "r²SCAN": 0.08}, "the_step_across_that_top_in_r²SCAN+rVV10": {"gas's_move_Å": 3.6, "film's_largest_move_Å": 0.0, "smallest_ring_found_that_the_gas_passes_through": "Si₉O₉", "top_above_the_minima_on_its_two_sides,_at_the_relaxations'_settings_eV": [0.09, 0.06]}}, "cell 5": {"search": "The potential tried 71 windows and relaxed 12 hops among 21 sites, in 4,683 force calls. The path repeats after 11.9 Å. DFT was run at 3 of its 6 tops, and at 0 of rival paths.", "highest_top": {"energy_above_the_free_gas_eV": {"r²SCAN+rVV10": 0.26, "rev-vdW-DF2": 0.41, "PBE0-D3(BJ)": 0.38, "r²SCAN": 0.37}, "r²SCAN+rVV10": {"it_is": "a converged saddle", "zero-point_energy_above_the_free_gas's_eV": 0.03, "gas's_wavenumbers_per_cm": [180, 240], "nearest_contacts_Å": "Ne···O 2.43, Ne···O 2.44, Ne···O 2.51, Ne···O 2.72, Ne···O 3.07, Ne···O 3.08", "gas's_Bader_charge": -0.03, "from_its_centre_to_the_untouched_film's_nearest_atom_Å": 2.26, "film's_largest_move_Å": "O 0.19", "film's_strain_energy_eV": 0.1, "film's_bonds_changed": "none", "film's_atoms_within_4_Å_of_that_centre": "O -0.48 -2.35 0.38; O -1.33 1.68 -1.18; O 2.13 0.67 1.15; O 1.01 2.49 -0.48; O -1.38 -1.66 -2.19; O 1.69 -1.77 1.86; Si 2.20 2.16 0.55; Si -0.21 2.80 -1.47; Si -1.24 -2.77 -1.00; Si 0.77 -2.94 1.25; Si 2.35 -0.38 2.35; Si -2.89 1.57 -1.51; O 1.83 -2.65 -2.04; O -3.23 0.21 -2.28"}}, "barrier_to_diffusion_eV": {"r²SCAN+rVV10": 0.42, "rev-vdW-DF2": 0.51, "PBE0-D3(BJ)": 0.47, "r²SCAN": 0.44}, "the_step_across_that_top_in_r²SCAN+rVV10": {"gas's_move_Å": 4.2, "film's_largest_move_Å": 0.0, "smallest_ring_found_that_the_gas_passes_through": "Si₇O₇", "top_above_the_minima_on_its_two_sides,_at_the_relaxations'_settings_eV": [0.42, 0.37]}}}, "run_times": ["r²SCAN+rVV10 relaxation and vibrations of the free gas, in VASP (1 atoms): 50 s on 16 vCPUs (AMD EPYC).", "single points in r²SCAN+rVV10, then rev-vdW-DF2, then r²SCAN, then PBE0-D3(BJ), in VASP, 16 runs (1 to 109 atoms): 209 to 1,813 s each on 16 vCPUs (AMD EPYC, Intel Xeon).", "r²SCAN+rVV10 relaxation of the film alone, in VASP, 6 runs (108 atoms): 171 to 473 s each on 16 vCPUs (AMD EPYC, Intel Xeon).", "the search for sites and paths with the learned potential PET-MAD-S 1.6, 5 runs (109 atoms): 603 to 2,701 s each on 16 vCPUs (AMD EPYC).", "r²SCAN+rVV10 relaxation of the gas at a site, in VASP, 20 runs (109 atoms): 143 to 3,285 s each on 16 vCPUs (AMD EPYC, Intel Xeon).", "r²SCAN+rVV10 search for the saddle at a top, in VASP, 18 runs (109 atoms): 313 to 3,986 s each on 16 vCPUs (AMD EPYC, Intel Xeon).", "r²SCAN+rVV10 relaxations from both sides of the highest top, in VASP, 5 runs (109 atoms): 1,057 to 1,885 s each on 16 vCPUs (AMD EPYC, Intel Xeon).", "single points in r²SCAN+rVV10, in VASP, 10 runs (108 atoms): 196 to 324 s each on 16 vCPUs (AMD EPYC, Intel Xeon).", "r²SCAN+rVV10 vibrations of the gas in the held film, in VASP, 10 runs (109 atoms): 382 to 938 s each on 16 vCPUs (AMD EPYC)."]}